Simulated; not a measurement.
{"formula": "Fe11Ti5O24", "space_group": "P1", "property": "orbital make-up of the electronic states", "method": {"name": "r²SCAN+U (U = 2.5 eV on Fe and 1.4 eV on Ti), with Löwdin's projections of the states", "program": "our DFT code", "known_error": "In our tests on eleven compounds of Cr to Ni, VASP's U, which acts on other orbitals than our DFT code's, gave the d states 1 to 9 points more of the valence edge, in one made the lowest empty state another band's, and moved the d states' centre up by up to 0.4 eV and the anion's p down by up to 0.6 in the five where those were compared, while another choice of orbitals often changes a share by 10 to 60% of itself."}, "notes": ["Our DFT code projects the states on free atoms' orbitals, made orthogonal by Löwdin's method, and our own script averages over energy, so counts and shares are approximate.", "A shell's centre is the mean energy of the middle 80% of its filled states, over all its element's atoms, and its marks are the means around their 10% and 90% points. Its count includes its share of the bonds, so a formally empty shell has one too.", "What a shell has below the lowest energy that is counted, as in the 2s bands of N, O and F, is left out, so its count can be short.", "Energies are from the valence-band top, and states are counted down to −12 eV. A shell may have gaps between its marks, so its centre is a mean and needn't be a level. Weight in a distant band can pull a mark far out, and the centre too.", "The U lowers the filled states of the shell that it acts on and raises the empty ones, so these figures depend on its size.", "The shares of the highest filled and the lowest empty state are means over any states that are degenerate with them. Those within 0.3 eV can differ, since a flatter band nearby can outweigh that state.", "The rest of the states lies in shells that aren't named, such as most elements' outer s, or in no orbital, as between the atoms. Most metals' empty p shells aren't projected on, so their neighbours' counts and shares take in part of that weight.", "The remaining notes are on the crystal's structure and ground state.", "In our tests on oxides, the gap in r²SCAN with a U missed measured ones by 0.5 eV on average, and was about as often too wide as too narrow.", "r²SCAN+U can choose the wrong magnetic order, or give one to a crystal that really has none."], "caution": "The crystal's structure or ground state is in some doubt; see the notes after the results.", "values": {"filled_shells": {"Fe 3d": {"electrons_per_atom": 5.9, "centre_eV": -5.4, "lower_mark_eV": -8.0, "upper_mark_eV": -1.3}, "Ti 3d": {"electrons_per_atom": 1.9, "centre_eV": -4.87, "lower_mark_eV": -6.8, "upper_mark_eV": -2.4}, "O 2p": {"electrons_per_atom": 5.1, "centre_eV": -4.31, "lower_mark_eV": -6.8, "upper_mark_eV": -2.2}}, "shares_within_0.3_eV_of_the_valence_band_top_percent": {"Fe 3d": 86, "O 2p": 9, "Ti 3d": 3, "the rest": 1}, "shares_within_0.3_eV_of_the_conduction_band_bottom_percent": {"Fe 3d": 84, "Ti 3d": 8, "O 2p": 7, "the rest": 1}, "shares_of_the_highest_filled_state_percent": {"Fe 3d": 85, "O 2p": 11, "Ti 3d": 3, "the rest": 1}, "shares_of_the_lowest_empty_state_percent": {"Fe 3d": 80, "Ti 3d": 14, "O 2p": 4, "the rest": 2}, "other_spins_edge_below_the_valence_band_top_eV": 1.1, "other_spins_edge_above_the_conduction_band_bottom_eV": 0.35, "top_and_bottom_have_opposite_spins": false}, "structure": {"cell": {"a": 7.529, "b": 7.476, "c": 8.812, "alpha": 66.69, "beta": 66.7, "gamma": 85.46}, "sites": [["Fe", "1a", 0, 0, 0], ["Fe", "1a", 0.0015, 0.4959, 1.0003], ["Fe", "1a", 0.0703, 0.0569, 0.2891], ["Fe", "1a", 0.2531, 0.7435, 0.5001], ["Fe", "1a", 0.3189, 0.8127, 0.7946], ["Fe", "1a", 0.5054, 0.4929, 0.0049], ["Fe", "1a", 0.4983, 0.992, 0.0058], ["Fe", "1a", 0.5731, 0.5657, 0.2952], ["Fe", "1a", 0.7476, 0.2453, 0.5015], ["Fe", "1a", 0.7559, 0.745, 0.5061], ["Fe", "1a", 0.8131, 0.3116, 0.7951], ["Ti", "1a", 0.0629, 0.5608, 0.2895], ["Ti", "1a", 0.2505, 0.2519, 0.4982], ["Ti", "1a", 0.3146, 0.3122, 0.7963], ["Ti", "1a", 0.5686, 0.0553, 0.2935], ["Ti", "1a", 0.8153, 0.8104, 0.7956], ["O", "1a", 0.0053, 0.8078, 0.8867], ["O", "1a", 0.074, 0.2585, 0.3989], ["O", "1a", 0.0882, 0.2417, 0.729], ["O", "1a", 0.0871, 0.2374, 0.0324], ["O", "1a", 0.2221, 0.5849, 0.0543], ["O", "1a", 0.2457, 0.5734, 0.7468], ["O", "1a", 0.2545, 0.5498, 0.382], ["O", "1a", 0.3202, 0.004, 0.8915], ["O", "1a", 0.3356, 0.9944, 0.5506], ["O", "1a", 0.3414, 0.9777, 0.2476], ["O", "1a", 0.4653, 0.3394, 0.5551], ["O", "1a", 0.4911, 0.314, 0.2548], ["O", "1a", 0.502, 0.3027, 0.8852], ["O", "1a", 0.5736, 0.7558, 0.394], ["O", "1a", 0.582, 0.7339, 0.747], ["O", "1a", 0.5885, 0.7323, 0.055], ["O", "1a", 0.7201, 0.0907, 0.0568], ["O", "1a", 0.7412, 0.0647, 0.7573], ["O", "1a", 0.7518, 0.0552, 0.3895], ["O", "1a", 0.8199, 0.5033, 0.8917], ["O", "1a", 0.8312, 0.4783, 0.5516], ["O", "1a", 0.8364, 0.4855, 0.2394], ["O", "1a", 0.9676, 0.8271, 0.5668], ["O", "1a", 0.9879, 0.8092, 0.2546]], "relaxed_in": "r²SCAN+U (U = 2.5 eV on Fe and 1.4 eV on Ti)", "starting_structure": "a calculated one from the Materials Project"}, "ground_state": {"method": "r²SCAN+U", "program": "our DFT code", "energy_above_hull_meV_per_atom": 18, "magnetic_order": "ferrimagnetic"}, "notes_on_the_results": {"notes": ["The remaining notes are on the crystal's structure and ground state.", "The electrons with a U may settle in several states, and this is the lowest that a search found in this cell."]}, "run_times": {"this_property": ["Our DFT code, r²SCAN+U single point with density of states (40 atoms, 4×4×4 k-mesh, 8×8×8 k-mesh for the density of states, spin-polarised): 15 min on 16 vCPUs (AMD EPYC)."]}}